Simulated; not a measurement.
{"material": "amorphous SiO₂/largely crystalline HfO₂ with an oxide layer of 75% Th and 25% Ba", "family": "dipole layers between amorphous silica and largely crystalline hafnia", "design": {"dopant": "Th", "codopant": "Ba", "share": 25}, "added_cations_1e14_per_cm2": {"Ba": 1.81, "Th": 5.44}, "method": "Learned potentials made this structure. NEP89 quenched the two films, and PET-MAD relaxed them, and then, with every mass set to 25 u, melted the middle of the stack at 5000 K, held it at 3200 K for 4.5 ps, cooled it to 1400 K in 9 ps and then to 100 K, and relaxed it. r²SCAN at 500 eV (PAW, Γ point, dipole correction) then relaxed it for up to 12 steps, towards 0.12 eV/Å. Atoms tagged 0 stayed where the potentials put them, and those tagged 2 moved as one body. The undoped stacks' and crystalline oxides' values were calculated beforehand in the DFT code, with the same PAW files. A threshold shift is the vacuum step of a blank, which is the same stack with a layer of HfO₂, less this stack's.", "check_against_measurements": "This method missed its check: for six elements, differences between mean shifts were 0.32 V off, where 0.25 was allowed and predicting no change gives 0.44. That supports a large change's direction, and not its size. The other quantities are unchecked. No measured shift was compared for Ba. No measured shift was compared for Th.", "limits": "There is no silicon channel, gate metal or fixed charge, and the layer was put at the interface by hand. The potentials have no explicit long-range electrostatics. PET-MAD's energies favour large dipoles more than r²SCAN's do, so it probably exaggerates differences between layers. The slab's free faces can set its gap. The melt's height is fixed by an assumed volume for each oxide, which the added thickness mostly repeats.", "note": "This is one small glass. Its step scatters from glass to glass by 0.6 to 1.2 V, depending on the layer, so only the mean of many is a prediction. A state's shares are as the DFT code divides it among the atoms, and another division would give other shares.", "zero_of_the_shifts": "The blank only adds HfO₂ to HfO₂, which should shift nothing, yet its vacuum step lies 0.26 ± 0.05 V from that of the stack with no layer, for an unknown cause. So the zero of these shifts is unsure by about that much, and those from the blank were mostly more negative than the measured ones.", "threshold_shift_of_all_cells_V": {"mean": -0.793, "standard_error": 0.072, "cells": 128, "mean_from_the_stack_with_no_layer": -0.529}, "r2SCAN": {"vacuum_step_hafnia_less_silica_eV": 1.13, "slab_gap_eV": 0.934, "highest_filled_state_shares": {"O": 0.95, "Si": 0.0, "Hf": 0.05, "Ba": 0.0, "Th": 0.0}, "lowest_empty_state_shares": {"O": 0.44, "Si": 0.56, "Hf": 0.0, "Ba": 0.0, "Th": 0.0}, "threshold_shift_V": -2.136, "largest_force_left_eV_per_angstrom": 0.119, "dopants": {"Ba": {"effective_coordination_number": 6.22, "oxygen_bond_angstrom": 2.716, "share_of_its_oxygens_on_Si": 0.36, "share_of_its_oxygens_on_Hf": 0.45}, "Th": {"effective_coordination_number": 5.83, "oxygen_bond_angstrom": 2.365, "share_of_its_oxygens_on_Si": 0.37, "share_of_its_oxygens_on_Hf": 0.63}}, "Si_O_Si_bridges": 42, "oxygens_on_one_Si": 11, "O_O_bonds": 0}, "structure_from_the_learned_potentials": {"cell_angstrom": [10.5, 10.5, 30.0], "elements": "O Si O Si O O O O O O Si O Si O O O O Si O Si O O O Si O O Si O O O O Si Si Si O O Si O Si O O O O O O O Si Si Si O Si O Si Si O Si O O O O Si O Si Si O O O O O O Si O O Hf O O Hf Hf Hf Hf O Hf O O Hf O Hf Hf Hf Hf O Hf O O O Hf O O Hf Hf O O O O O O O O O O O Hf Hf O O O O O Hf O Hf Hf O Hf Hf O O O Hf O O O O O O O Hf O O O O O O O O O O Ba Ba O O Th O O O O Th O O O O O Th Th Th Th", "tags": "0111001110100100101001000110011000001110001100011101000001111011111110112112122221121222211112211221122221221212112122212112111222211211111212111111111111111111111111", "positions_angstrom": [[3.092, 1.121, 7.829], [9.099, 9.005, 12.68], [3.504, 5.929, 10.655], [6.45, 8.738, 11.346], [2.183, 6.984, 6.038], [3.866, 6.94, 8.079], [1.767, 2.252, 9.824], [10.292, 8.344, 9.881], [3.668, 8.285, 15.503], [9.058, 6.115, 8.747], [3.646, 7.276, 11.671], [5.565, 9.463, 7.671], [1.804, 0.98, 8.795], [0.412, 5.96, 10.702], [3.583, 2.873, 6.015], [0.832, 9.074, 6.677], [9.578, 5.515, 12.908], [8.568, 6.41, 7.237], [1.695, 10.188, 9.817], [7.041, 9.083, 8.233], [3.903, 4.361, 8.312], [7.804, 8.087, 12.062], [1.005, 6.893, 8.35], [4.42, 4.039, 6.798], [9.868, 6.897, 6.348], [5.163, 7.723, 11.271], [9.05, 1.43, 11.999], [9.535, 0.22, 5.669], [8.294, 2.97, 8.298], [6.667, 0.319, 14.572], [2.413, 8.205, 11.165], [8.001, 0.454, 6.201], [0.483, 0.132, 6.403], [3.167, 1.306, 6.224], [6.786, 10.088, 5.463], [8.024, 4.979, 6.614], [10.237, 4.81, 11.657], [6.981, 4.422, 13.323], [1.403, 2.307, 11.43], [7.524, 7.674, 7.479], [7.779, 2.079, 6.023], [0.487, 0.898, 7.85], [6.948, 8.99, 9.825], [5.822, 7.03, 14.557], [7.997, 10.326, 7.73], [5.934, 3.531, 7.005], [3.774, 6.914, 6.434], [8.092, 3.14, 9.959], [5.654, 0.56, 13.338], [4.564, 4.152, 12.326], [7.532, 3.424, 6.946], [6.666, 3.685, 10.629], [3.947, 5.738, 9.185], [5.308, 9.598, 6.074], [4.627, 8.132, 5.723], [0.841, 7.464, 6.826], [4.285, 0.281, 5.656], [9.264, 4.041, 10.597], [8.533, 10.463, 12.392], [0.203, 9.123, 12.134], [1.043, 9.006, 10.719], [4.343, 5.45, 5.97], [10.356, 6.777, 9.465], [6.089, 3.679, 12.209], [0.139, 1.314, 11.672], [3.12, 5.932, 18.567], [1.005, 3.809, 11.947], [3.483, 6.955, 13.217], [0.473, 4.115, 17.339], [1.712, 0.873, 5.592], [4.222, 6.927, 14.749], [4.214, 0.557, 14.108], [3.914, 3.106, 22.53], [9.388, 5.377, 17.311], [2.828, 1.418, 20.849], [9.114, 8.353, 24.484], [3.961, 6.443, 20.399], [10.411, 3.102, 24.113], [2.5, 8.354, 23.012], [5.163, 3.102, 24.114], [6.634, 10.102, 22.722], [7.007, 1.678, 19.035], [5.561, 3.305, 18.622], [9.163, 6.601, 22.527], [6.925, 8.212, 18.68], [9.114, 1.355, 24.484], [10.411, 6.601, 24.112], [10.412, 10.101, 24.113], [7.748, 1.352, 23.009], [1.42, 4.7, 19.169], [3.022, 8.235, 20.697], [4.026, 3.044, 20.308], [4.958, 8.868, 18.252], [9.163, 10.101, 22.527], [3.865, 8.355, 24.488], [4.372, 4.495, 17.201], [9.282, 1.599, 16.047], [3.864, 4.859, 24.489], [2.498, 4.855, 23.013], [9.563, 6.844, 20.38], [3.695, 5.514, 15.436], [1.055, 4.852, 24.535], [3.864, 1.355, 24.487], [9.114, 4.854, 24.485], [1.386, 6.604, 22.724], [2.042, 2.144, 15.443], [9.164, 3.102, 22.526], [6.308, 8.351, 24.533], [7.968, 4.861, 20.954], [6.636, 3.102, 22.724], [9.185, 0.824, 18.631], [5.162, 10.101, 24.114], [8.826, 10.25, 16.938], [8.156, 3.481, 18.834], [6.307, 1.352, 24.535], [7.106, 8.933, 16.713], [1.385, 3.102, 22.725], [1.386, 10.104, 22.724], [7.749, 4.852, 23.009], [9.575, 6.731, 16.014], [2.498, 1.353, 23.013], [6.642, 4.994, 19.366], [0.553, 2.754, 19.557], [7.748, 8.353, 23.009], [9.006, 9.932, 20.271], [2.965, 3.346, 18.47], [5.402, 1.536, 20.324], [3.914, 10.103, 22.529], [5.162, 6.601, 24.113], [6.634, 6.602, 22.722], [3.914, 6.605, 22.529], [0.275, 6.36, 18.668], [0.026, 8.585, 20.496], [1.056, 8.352, 24.537], [8.232, 1.475, 20.852], [0.346, 10.124, 16.624], [9.374, 3.286, 20.495], [5.798, 6.96, 19.872], [2.656, 4.772, 20.869], [1.056, 1.351, 24.537], [5.849, 5.665, 17.568], [6.307, 4.851, 24.535], [6.882, 10.093, 19.512], [10.497, 4.991, 20.675], [5.004, 3.15, 15.743], [8.279, 1.67, 10.581], [8.95, 8.841, 18.464], [1.696, 8.221, 17.771], [1.587, 10.279, 14.221], [6.815, 1.073, 17.134], [5.936, 2.1, 12.821], [4.097, 10.179, 20.052], [3.056, 0.252, 17.985], [8.18, 6.346, 18.759], [5.153, 4.71, 20.707], [8.8, 2.414, 13.205], [5.115, 10.001, 16.356], [9.212, 8.53, 14.171], [8.111, 4.581, 15.933], [2.548, 1.793, 12.412], [5.828, 10.02, 12.103], [7.964, 8.217, 20.831], [8.043, 6.393, 14.364], [7.543, 2.585, 15.109], [3.492, 3.122, 14.066], [1.036, 1.777, 17.444]]}, "structure_after_r2SCAN": {"cell_angstrom": [10.5, 10.5, 30.0], "elements": "O Si O Si O O O O O O Si O Si O O O O Si O Si O O O Si O O Si O O O O Si Si Si O O Si O Si O O O O O O O Si Si Si O Si O Si Si O Si O O O O Si O Si Si O O O O O O Si O O Hf O O Hf Hf Hf Hf O Hf O O Hf O Hf Hf Hf Hf O Hf O O O Hf O O Hf Hf O O O O O O O O O O O Hf Hf O O O O O Hf O Hf Hf O Hf Hf O O O Hf O O O O O O O Hf O O O O O O O O O O Ba Ba O O Th O O O O Th O O O O O Th Th Th Th", "tags": "0111001110100100101001000110011000001110001100011101000001111011111110112112122221121222211112211221122221221212112122212112111222211211111212111111111111111111111111", "positions_angstrom": [[3.092, 1.121, 7.829], [9.247, 8.997, 12.728], [3.571, 5.907, 10.655], [6.615, 8.638, 11.336], [2.183, 6.984, 6.038], [3.866, 6.94, 8.079], [1.791, 2.284, 9.754], [10.338, 8.333, 9.87], [3.775, 8.035, 15.443], [9.058, 6.115, 8.747], [3.762, 7.259, 11.643], [5.565, 9.463, 7.671], [1.804, 0.98, 8.795], [0.502, 5.932, 10.669], [3.583, 2.873, 6.015], [0.832, 9.074, 6.677], [9.659, 5.529, 12.846], [8.568, 6.41, 7.237], [1.738, 10.157, 9.767], [7.041, 9.083, 8.233], [3.903, 4.361, 8.312], [7.95, 8.05, 12.135], [1.005, 6.893, 8.35], [4.42, 4.039, 6.798], [9.868, 6.897, 6.348], [5.304, 7.635, 11.265], [9.225, 1.364, 11.863], [9.535, 0.22, 5.669], [8.294, 2.97, 8.298], [6.955, 0.14, 14.272], [2.552, 8.215, 11.108], [8.001, 0.454, 6.201], [0.483, 0.132, 6.403], [3.167, 1.306, 6.224], [6.786, 10.088, 5.463], [8.024, 4.979, 6.614], [10.334, 4.773, 11.641], [7.12, 4.425, 13.316], [1.533, 2.29, 11.386], [7.524, 7.674, 7.479], [7.779, 2.079, 6.023], [0.487, 0.898, 7.85], [7.078, 8.835, 9.795], [5.951, 7.107, 14.4], [7.997, 10.326, 7.73], [5.934, 3.531, 7.005], [3.774, 6.914, 6.434], [8.214, 3.116, 9.951], [5.873, 0.493, 13.144], [4.723, 4.129, 12.245], [7.532, 3.424, 6.946], [6.826, 3.687, 10.614], [3.947, 5.738, 9.185], [5.308, 9.598, 6.074], [4.627, 8.132, 5.723], [0.841, 7.464, 6.826], [4.285, 0.281, 5.656], [9.419, 4.009, 10.523], [8.704, 10.398, 12.226], [0.333, 8.998, 12.132], [1.122, 8.965, 10.693], [4.343, 5.45, 5.97], [10.367, 6.758, 9.48], [6.255, 3.678, 12.193], [0.317, 1.236, 11.599], [3.796, 5.561, 18.252], [1.098, 3.767, 11.941], [3.55, 6.886, 13.161], [1.148, 3.686, 17.018], [1.712, 0.873, 5.592], [4.392, 6.759, 14.626], [4.468, 0.378, 13.918], [4.664, 2.681, 22.171], [10.124, 5.03, 16.94], [3.578, 0.993, 20.481], [9.865, 7.928, 24.125], [4.689, 6.034, 20.074], [11.162, 2.676, 23.753], [3.25, 7.929, 22.652], [5.914, 2.677, 23.755], [7.385, 9.677, 22.363], [7.722, 1.239, 18.65], [6.248, 2.979, 18.209], [9.914, 6.176, 22.167], [7.583, 7.774, 18.3], [9.864, 0.93, 24.125], [11.161, 6.176, 23.753], [11.163, 9.676, 23.754], [8.498, 0.927, 22.65], [2.106, 4.288, 18.846], [3.749, 7.833, 20.368], [4.741, 2.642, 19.954], [5.595, 8.426, 17.959], [9.914, 9.676, 22.168], [4.616, 7.93, 24.128], [4.98, 4.228, 16.943], [9.626, 1.053, 15.559], [4.615, 4.433, 24.129], [3.249, 4.43, 22.654], [10.239, 6.406, 20.04], [4.073, 5.272, 15.244], [1.806, 4.427, 24.175], [4.615, 0.93, 24.128], [9.865, 4.428, 24.126], [2.136, 6.179, 22.364], [2.381, 1.743, 15.212], [9.915, 2.677, 22.167], [7.058, 7.926, 24.173], [8.69, 4.467, 20.574], [7.387, 2.676, 22.364], [9.792, 0.401, 18.168], [5.913, 9.676, 23.754], [9.462, 9.69, 16.37], [8.835, 3.043, 18.477], [7.057, 0.926, 24.176], [7.667, 8.369, 16.303], [2.136, 2.677, 22.366], [2.136, 9.679, 22.365], [8.5, 4.427, 22.65], [10.136, 6.443, 15.678], [3.248, 0.928, 22.654], [7.35, 4.585, 18.99], [1.247, 2.325, 19.263], [8.498, 7.927, 22.65], [9.665, 9.516, 19.853], [3.647, 2.964, 18.146], [6.149, 1.178, 19.958], [4.664, 9.678, 22.17], [5.912, 6.176, 23.753], [7.385, 6.176, 22.363], [4.665, 6.18, 22.169], [0.958, 5.935, 18.325], [0.707, 8.174, 20.046], [1.807, 7.927, 24.177], [8.969, 1.038, 20.479], [0.988, 9.719, 16.322], [10.051, 2.871, 20.149], [6.517, 6.536, 19.546], [3.384, 4.358, 20.517], [1.807, 0.926, 24.177], [6.523, 5.382, 17.177], [7.057, 4.426, 24.175], [7.544, 9.652, 19.193], [11.207, 4.567, 20.337], [5.433, 2.899, 15.457], [8.458, 1.611, 10.445], [9.56, 8.44, 18.043], [2.312, 7.934, 17.727], [2.062, 9.864, 14.031], [7.218, 0.62, 16.833], [6.095, 2.06, 12.7], [4.893, 9.769, 19.766], [3.807, -0.121, 17.626], [8.884, 5.93, 18.387], [5.882, 4.298, 20.346], [8.911, 2.417, 12.985], [5.584, 9.554, 16.068], [9.416, 8.683, 14.263], [8.66, 4.292, 15.725], [2.77, 1.763, 12.217], [5.984, 10.01, 11.861], [8.685, 7.784, 20.469], [8.2, 6.236, 14.483], [7.897, 2.275, 15.023], [3.751, 2.911, 13.948], [1.669, 1.314, 17.242]]}, "run_times": ["melt and quench of 2 cells with the learned potential PET-MAD, 64 runs (166 atoms): 2,287 to 4,981 s each on 4 vCPUs (AMD EPYC, Intel Xeon).", "r²SCAN relaxation, 128 runs (166 atoms): 161 to 1,592 s each on 16 vCPUs (AMD EPYC, Intel Xeon).", "HSE06 single point, 4 runs (166 atoms): 442 to 631 s each on 16 vCPUs (AMD EPYC)."]}